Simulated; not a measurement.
{"formula": "CdBe4Te5", "space_group": "I-4m2", "property": "Raman spectrum", "method": {"name": "harmonic modes at Γ, from force constants by displacements in r²SCAN+rVV10, and Born charges and Raman tensors by perturbation theory in r²SCAN, with Placzek's formula for a powder's areas at 532 nm and 300 K, off resonance", "program": "The DFT code, with our own scripts for the modes, their symmetries and their areas", "known_error": "In our tests on 40 insulators, half of 110 measured Raman lines were met within 1.4%, and nine in ten within 7%; the line of largest area was the one that is measured strongest in 8 of 10 crystals (whose spectra we took from memory), and no efficiency was set against a measured one."}, "notes": ["Strongest means of largest area. Widths aren't calculated, and a narrow line may stand taller.", "Only a few kinds of bond are examined in naming a mode's motion, so it may also stretch others.", "Polar modes are given at their transverse frequencies, with only the Raman area that is scattered within about 15 cm⁻¹ of those. Their longitudinal and oblique waves scatter at other frequencies, and are left out of the lines, the total and the shares.", "The values leave out spin–orbit coupling.", "The remaining notes are on the crystal's structure and ground state.", "The gap in r²SCAN+rVV10 is typically 20 to 30% too narrow, by our tests.", "With spin–orbit coupling a gap in r²SCAN+rVV10 is usually too narrow, so it needn't be nearer the real one than the gap without."], "caution": "Some of these results are doubtful; see the notes after them.", "values": {"lines_allowed_by_symmetry": 18, "strongest_line_cm-1": 438, "strongest_line_percent_of_area": 23, "strongest_line_efficiency_1e-9_per_cm_per_sr": 370, "total_efficiency_1e-9_per_cm_per_sr": 1600, "lines": [{"frequency_cm-1": 40, "symmetry": "E", "area_percent_of_strongest": null, "kinetic_energy_and_motion": "Te 61%, Cd 37%"}, {"frequency_cm-1": 60, "symmetry": "E", "area_percent_of_strongest": 1, "kinetic_energy_and_motion": "Te 89%"}, {"frequency_cm-1": 81, "symmetry": "E", "area_percent_of_strongest": 53, "kinetic_energy_and_motion": "Te 92%"}, {"frequency_cm-1": 86, "symmetry": "B2", "area_percent_of_strongest": "<1", "kinetic_energy_and_motion": "Te 75%, Cd 23%"}, {"frequency_cm-1": 93, "symmetry": "A1", "area_percent_of_strongest": 69, "kinetic_energy_and_motion": "Te 96%"}, {"frequency_cm-1": 97, "symmetry": "E", "area_percent_of_strongest": 2, "kinetic_energy_and_motion": "Te 95%"}, {"frequency_cm-1": 147, "symmetry": "B2", "area_percent_of_strongest": "<1", "kinetic_energy_and_motion": "Te 92%"}, {"frequency_cm-1": 148, "symmetry": "E", "area_percent_of_strongest": "<1", "kinetic_energy_and_motion": "Te 60%, Cd 40%"}, {"frequency_cm-1": 148, "symmetry": "A1", "area_percent_of_strongest": 72, "kinetic_energy_and_motion": "Te 99%"}, {"frequency_cm-1": 186, "symmetry": "B2", "area_percent_of_strongest": 5, "kinetic_energy_and_motion": "Cd 56%, Te 44%"}, {"frequency_cm-1": 396, "symmetry": "E", "area_percent_of_strongest": 29, "kinetic_energy_and_motion": "Be 94%; stretches Be–Te"}, {"frequency_cm-1": 409, "symmetry": "E", "area_percent_of_strongest": "<1", "kinetic_energy_and_motion": "Be 95%; stretches Be–Te"}, {"frequency_cm-1": 424, "symmetry": "E", "area_percent_of_strongest": 41, "kinetic_energy_and_motion": "Be 94%; stretches Be–Te"}, {"frequency_cm-1": 438, "symmetry": "E", "area_percent_of_strongest": 100, "kinetic_energy_and_motion": "Be 94%; stretches Be–Te"}, {"frequency_cm-1": 456, "symmetry": "B2", "area_percent_of_strongest": 36, "kinetic_energy_and_motion": "Be 94%; stretches Be–Te"}, {"frequency_cm-1": 491, "symmetry": "A1", "area_percent_of_strongest": 17, "kinetic_energy_and_motion": "Be 96%; stretches Be–Te"}, {"frequency_cm-1": 504, "symmetry": "B2", "area_percent_of_strongest": "<1", "kinetic_energy_and_motion": "Be 98%; stretches Be–Te"}, {"frequency_cm-1": 518, "symmetry": "A1", "area_percent_of_strongest": 2, "kinetic_energy_and_motion": "Be 99%; stretches Be–Te"}], "optical_modes_by_where_symmetry_allows_them": {"Raman": "4A1", "Raman and infrared": "5B2 + 9E"}, "mean_electronic_permittivity": 7.1}, "structure": {"cell": {"a": 4.074, "c": 29.612}, "sites": [["Cd", "2a", 0, 0, 0], ["Be", "4e", 0, 0, 0.2033], ["Be", "4e", 0, 0, 0.3905], ["Te", "2c", 0, 0.5, 0.25], ["Te", "4f", 0, 0.5, 0.0637], ["Te", "4f", 0, 0.5, 0.6565]], "relaxed_in": "r²SCAN+rVV10", "starting_structure": "a calculated one, made by putting other elements into a structure from the Materials Project or the Crystallography Open Database and relaxing it with the learned potential PET-OMat"}, "ground_state": {"method": "r²SCAN+rVV10", "program": "dft", "energy_above_hull_meV_per_atom": 34, "magnetic_order": "none"}, "notes_on_the_results": {"notes": ["Its lines under 50 cm⁻¹ aren't counted among the strongest, in the shares or in the efficiencies. They lie close to the laser's own line, and their areas go nearly as the inverse square of an unsure frequency. As calculated, and in percent of the strongest line above 50 cm⁻¹, the area is 292 at 40 cm⁻¹.", "The line at 148 cm⁻¹ is 72% as strong as the strongest, so the calculation's error could make them change places.", "For the three strongest lines above 50 cm⁻¹, the sites with at least 15% of the kinetic energy are: Be1 (50%) and Be2 (44%) in the E line at 438 cm⁻¹; Te2 (68%) and Te3 (31%) in the A1 line at 148 cm⁻¹; Te3 (65%) and Te2 (30%) in the A1 line at 93 cm⁻¹. An element's sites are numbered in the structure's order.", "With a least direct gap of only 2.10 eV in r²SCAN+rVV10, the Raman strengths are rough, and in our test a gap of 1.2 eV gave ZnO the wrong strongest line. They grow fast as a gap narrows, so any error in the gap shows in them, and a laser of 2.33 eV that is near the real gap, or above it, gives other strengths, by resonance.", "A separate calculation of its harmonic spectrum, by frozen waves, found no imaginary mode at its own wavevectors."]}, "run_times": {"this_property": ["r²SCAN+rVV10 finite-difference Γ-point phonons with their ground state (10 atoms, 81 k-points): 66 s on 16 vCPUs (AMD EPYC).", "r²SCAN DFPT permittivity and Born charges with their ground state (10 atoms, 81 k-points, further k-points of its own for the field's response): 41 s on 16 vCPUs (AMD EPYC).", "r²SCAN DFPT Raman tensors and χ⁽²⁾ with their ground state (10 atoms, 49 k-points, 200-point k-mesh for the density and further k-points of its own for the field's response): 2.8 min on 16 vCPUs (AMD EPYC).", "Together these used 74 vCPU-minutes."]}}